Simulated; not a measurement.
{"formula": "Y4Co3", "space_group": "P-3", "property": "orbital make-up of the electronic states", "method": {"name": "r²SCAN, with Löwdin's projections of the states", "program": "our DFT code", "known_error": "In our tests on 61 crystals, our DFT code and VASP agreed within 0.05 eV on a centre and 1 point on a share nine times in ten, but another choice of orbitals often changes a share by 10 to 60% of itself, and typically moves a centre by 0.1 eV, or by 0.3 for an early metal's d and 0.7 for a metal's p."}, "notes": ["Our DFT code projects the states on free atoms' orbitals, made orthogonal by Löwdin's method, and our own script averages over energy, so counts and shares are approximate.", "A shell's centre is the mean energy of the middle 80% of its filled states, over all its element's atoms, and its marks are the means around their 10% and 90% points. Its count includes its share of the bonds, so a formally empty shell has one too.", "Energies are from the Fermi level, and states are counted down to −12 eV, or −17 for Y 4d. A shell may have gaps between its marks, so its centre is a mean and needn't be a level. Weight in a distant band can pull a mark far out, and the centre too.", "Densities of states are of both spins, and are converged to about 5%, except beside narrow peaks and in dips. Those at the Fermi level are averaged over about 0.1 eV, so beside a steep edge they take in its tail.", "The rest of the states lies in shells that aren't named, such as most elements' outer s, or in no orbital, as between the atoms. Most metals' empty p shells aren't projected on, so their neighbours' counts and shares take in part of that weight.", "The d shell of Y is wide enough to take in part of the neighbours' states, so its weight in the filled states and at the Fermi level can be too high.", "The remaining notes are on the crystal's structure and ground state.", "r²SCAN puts the magnetic metals Cr, Fe and Co too low in energy beside many of their compounds, so one that has been made can seem unstable, most of all where that element is among its competing phases.", "r²SCAN can give a metal moments that are too large, or that the real one lacks, and can choose the wrong order."], "values": {"filled_shells": {"Y 4d": {"electrons_per_atom": 2.1, "centre_eV": -1.64, "lower_mark_eV": -3.3, "upper_mark_eV": -0.4}, "Co 3d": {"electrons_per_atom": 7.9, "centre_eV": -1.94, "lower_mark_eV": -3.4, "upper_mark_eV": -0.7}}, "states_at_the_fermi_level_per_eV_per_atom": 0.48, "mean_states_per_eV_per_atom_in_ranges_from_the_fermi_level": {"−1.5 to 0 eV": 1.27, "−0.3 to 0 eV": 0.65, "0 to 0.3 eV": 0.7, "0 to 1.5 eV": 1.11}, "shares_at_the_fermi_level_percent": {"Y 4d": 54, "Co 3d": 28, "the rest": 19}, "states_at_the_fermi_level_per_eV_per_atom_of_its_element": {"Y 4d": 0.45, "Co 3d": 0.31}}, "structure": {"cell": {"a": 11.178, "c": 4.276}, "sites": [["Y", "6g", 0.0164, 0.2409, 0.2495], ["Y", "6g", 0.1323, 0.6199, 0.2446], ["Co", "1a", 0, 0, 0], ["Co", "2d", "1/3", "2/3", 0.7367], ["Co", "6g", 0.1602, 0.4464, 0.7477]], "relaxed_in": "r²SCAN", "starting_structure": "a calculated one from the Materials Project"}, "ground_state": {"method": "r²SCAN", "program": "our DFT code", "energy_above_hull_meV_per_atom": 92, "magnetic_order": "antiferromagnetic"}, "notes_on_the_results": {"notes": ["Within 1.5 eV of the Fermi level the density of states, per eV and atom and averaged over about 0.1 eV, is highest (1.62) at −1.20 eV. It stays above half of that from −2.78 to −0.23 eV, which reaches beyond those 1.5 eV. Within 1.5 eV of the Fermi level it is lowest (0.48) at the Fermi level."]}, "run_times": {"this_property": ["Our DFT code, r²SCAN single point with density of states (42 atoms, 4×4×4 k-mesh, 392-point k-mesh for the density of states, spin-polarised): 9.2 min on 16 vCPUs (Intel Xeon)."]}}